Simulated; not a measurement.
{"formula": "YCuSnSeS2", "space_group": "Cmcm", "property": "Seebeck coefficient against doping and temperature", "of": {"carriers": "holes"}, "method": {"name": "Boltzmann equation at a constant relaxation time, on r²SCAN's bands with spin–orbit coupling", "program": "The DFT code and BoltzTraP2 26.3.1", "known_error": "In our only tests with gaps over 1 eV in r²SCAN, on three oxides and TiCoSb, whose gaps reach 2.2 eV, it fell short of all 14 measured coefficients, typically by a third. Our checks add no k-points between the lines that a note describes, so a value can occasionally be off by several times what they show, above all where many bands cross near an edge, as in a supercell."}, "notes": ["Each mass is that of one parabolic band with as many holes and the same conductivity or Seebeck coefficient. Those are of the holes alone, and count the undoped crystal's own among them.", "The values without an axis are for grains of all orientations side by side.", "While one sign of carrier conducts, the coefficient depends on how the relaxation time changes with energy, and not on its length. The second set of values has scattering in proportion to the density of states, which in doped crystals missed measurements by more, nearly always falling short, and sometimes had the wrong sign.", "The highest power factor is sought among the dopings of 10¹⁷ to 10²¹ per cm³ that give the coefficient the carriers' own sign, and leave the Fermi level within 0.5 eV of the gap.", "Doping only moves the Fermi level in the static crystal's bands, which is crude at 10²¹ per cm³. Phonon drag and polarons are left out, and whether the crystal can be so doped or so heated isn't calculated.", "The remaining notes are on the crystal's structure and ground state.", "r²SCAN puts Cu's and Ag's filled d levels too high, so such a compound's gap is typically 0.6 to 1.1 eV too narrow, and can close."], "caution": "Some of these results are doubtful; see the notes after them.", "values": {"net_doping_per_cm3": [1e+18, 1e+19, 1e+20, 1e+21], "seebeck_coefficient_microvolt_per_K": {"300 K": [637, 440, 248, 72], "600 K": [709, 511, 313, 120], "900 K": [626, 547, 350, 156]}, "seebeck_coefficient_with_scattering_by_density_of_states_microvolt_per_K": {"300 K": [560, 364, 191, 54], "600 K": [667, 469, 275, 95], "900 K": [492, 510, 315, 124]}, "seebeck_coefficient_by_axis_microvolt_per_K": {"a": {"300 K": [651, 454, 261, 78], "600 K": [722, 524, 326, 130], "900 K": [651, 560, 363, 168]}, "b": {"300 K": [617, 420, 229, 58], "600 K": [686, 488, 290, 96], "900 K": [584, 518, 322, 124]}, "c": {"300 K": [668, 470, 272, 85], "600 K": [732, 533, 335, 139], "900 K": [640, 569, 372, 176]}}, "conductivity_over_relaxation_time_1e18_per_ohm_m_s": {"300 K": [0.021, 0.21, 2.0, 20], "600 K": [0.019, 0.19, 1.9, 18], "900 K": [0.02, 0.18, 1.8, 16]}, "conductivity_over_relaxation_time_by_axis_1e18_per_ohm_m_s": {"a": {"300 K": [0.028, 0.28, 2.8, 31], "600 K": [0.029, 0.29, 2.9, 29], "900 K": [0.031, 0.28, 2.8, 28]}, "b": {"300 K": [0.029, 0.29, 2.7, 21], "600 K": [0.023, 0.23, 2.2, 18], "900 K": [0.021, 0.18, 1.8, 15]}, "c": {"300 K": [0.0056, 0.056, 0.58, 7.0], "600 K": [0.0064, 0.064, 0.65, 6.8], "900 K": [0.0072, 0.065, 0.65, 6.5]}}, "undoped_seebeck_coefficient_microvolt_per_K": {"600 K": -426, "900 K": -300}, "undoped_seebeck_coefficient_with_scattering_by_density_of_states_microvolt_per_K": {"600 K": -709, "900 K": -502}, "undoped_seebeck_coefficient_by_axis_microvolt_per_K": {"a": {"600 K": -393, "900 K": -250}, "b": {"600 K": -423, "900 K": -363}, "c": {"600 K": -548, "900 K": -302}}, "undoped_conductivity_over_relaxation_time_1e18_per_ohm_m_s": {"600 K": 0.00013, "900 K": 0.011}, "undoped_conductivity_over_relaxation_time_by_axis_1e18_per_ohm_m_s": {"a": {"600 K": 0.00019, "900 K": 0.016}, "b": {"600 K": 0.00015, "900 K": 0.012}, "c": {"600 K": 5.4e-05, "900 K": 0.0042}}, "undoped_carriers_of_each_sign_per_cm3": {"600 K": 2100000000000000.0, "900 K": 1.9e+17}, "fermi_level_below_the_valence_band_top_eV": {"300 K": [-0.12, -0.06, 0.0, 0.12], "600 K": [-0.3, -0.18, -0.06, 0.11], "900 K": [-0.5, -0.32, -0.14, 0.08]}, "conductivity_mass_in_electron_masses": {"300 K": [1.3, 1.4, 1.4, 1.4], "600 K": [1.5, 1.5, 1.5, 1.6], "900 K": [1.6, 1.6, 1.6, 1.7]}, "seebeck_mass_in_electron_masses": {"300 K": [3.0, 3.1, 3.1, 2.5], "600 K": [2.7, 2.7, 2.6, 2.3], "900 K": [2.4, 2.4, 2.3, 2.2]}, "highest_power_factor_over_relaxation_time_1e10_W_per_m_K2_s": {"300 K": 16, "600 K": 29, "900 K": 40}, "doping_at_that_power_factor_per_cm3": {"300 K": 3e+20, "600 K": 5e+20, "900 K": 8e+20}, "seebeck_coefficient_at_that_power_factor_microvolt_per_K": {"300 K": 155, "600 K": 173, "900 K": 175}, "gap_of_these_bands_eV": 1.21}, "structure": {"cell": {"a": 3.921, "b": 13.015, "c": 10.552}, "sites": [["Y", "4a", 0, 0, 0], ["Cu", "4c", 0, 0.469, 0.25], ["Sn", "4c", 0, 0.7706, 0.25], ["Se", "4c", 0, 0.0882, 0.25], ["S", "8f", 0, 0.3652, 0.0737]], "relaxed_in": "r²SCAN", "starting_structure": "a calculated one from the Open Quantum Materials Database"}, "ground_state": {"method": "r²SCAN", "program": "dft", "energy_above_hull_meV_per_atom": 81, "magnetic_order": "none"}, "notes_on_the_results": {"notes": ["The undoped crystal's own electrons and holes change the coefficient by 10 μV/K or more up to 10¹⁸ per cm³ at 900 K, and the second set's often at heavier doping and lower temperature too. Those values hang on the gap, and on giving electrons and holes the same relaxation time. r²SCAN usually makes a gap too narrow.", "The bands have a gap of 1.21 eV, against a gap of 1.24 eV without spin–orbit coupling.", "Within 0.3 eV of their top, the valence bands have maxima at Γ (one valley), at the zone-boundary point k = (0, 1, 0) (one valley, 0.10 eV lower), at a point near k = (0.06, 1, 0) (2 valleys, 0.25 eV lower) and at a point near k = (0.05, 0.01, 0) (2 valleys, 0.25 eV lower). Here k is in the reciprocal axes of the conventional cell. Valleys with a barrier of under 15 meV between them count as one. Where two bands cross, the interpolation can make the crossing look like a valley.", "The sums count the calculated bands' states within 1.2 eV of the band edges, with BoltzTraP2's limit on the Fermi function's argument (fd._FD_XMAX) set to 60. For the second set, our script finds the mean squared velocity at each energy in bins of 0.005 meV, on up to eight randomly shifted k-meshes.", "BoltzTraP2 interpolated the bands from 595 k-points that symmetry leaves distinct, and misses further points near the edges by about 1 meV. The crystal's lattice planes lie up to 10.6 Å apart, so each k-point near a band edge was put on a line of 12 across the zone, at right angles to those planes. As a check, the sums were repeated with lines of half as many, and with a Fourier series that is smoother from one line to the next, each time with other random shifts. That changes the given tables of Seebeck coefficients and conductivities by 4% or less, with a coefficient's size taken as at least 86 μV/K and at most 500.", "The undoped values hang on the gap, and the coefficient above all on the assumption that electrons and holes have the same relaxation time. At 600 K they hold only for a perfect crystal, since a real one's defects can outnumber so few carriers. At 300 K so few carriers cross the gap that they aren't given."]}, "run_times": {"this_property": ["r²SCAN+SOC single point with band energies, 3 runs (12 atoms, 48 k-points): from 33 s (bands at 40 k-points) to 1.9 min (bands at 160 k-points) on 16 vCPUs (Intel Xeon), summing to 3.4 min.", "r²SCAN+SOC single point with band energies, 2 runs (12 atoms, 48 k-points): 62 s (bands at 160 k-points) and 71 s (bands at 161 k-points) on 16 vCPUs (Intel Xeon).", "BoltzTraP2, band interpolation and Boltzmann transport, 3 runs (12 atoms, 12 bands): from 17 s to 21 s (both of those: 595 irreducible k-points) on 4 vCPUs (AMD EPYC), summing to 55 s.", "BoltzTraP2, band interpolation and search for valleys (12 atoms, 12 bands, 280 irreducible k-points): 4 s on 4 vCPUs (AMD EPYC).", "Together these used 93 vCPU-minutes."]}}